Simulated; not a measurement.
{"film": "amorphous In–Ga–Zn oxide (In:Ga:Zn = 3:1:1)", "defect": "one added H", "method": "Plane-wave PAW DFT in VASP 6.6.1, with the potentials In_d, Ga_d_GW, Zn, O and H, at 450 eV, in a periodic amorphous cell of about 72 metal atoms, made self-consistent at the one k-point (¼, ¼, ¼). Each run begins with a rough one in PBEsol, which in a charged cell gives a BRMIX warning, as it starts from neutral atoms. Every run is a single point at a structure that r²SCAN relaxed in our DFT code, in a cell that a learned potential had quenched. A defect's structure is a minimum from a search about one site. It needn't be the lowest there, nor its charge the stable one. The cell has one defect for about 100 O, and a uniform background cancels any charge. Its O are matched to the perfect film's by the least movement, which also names any vacant site, and a distance from the defect is from the nearest of that site and its H. r²SCAN and LAK are meta-GGAs, and HSE06 is a screened hybrid. A shift is a core electron's binding energy, as XPS sees it, less its element's mean in the perfect cell. An initial-state shift has no hole, and is that of the depth of r²SCAN's 1s level, for the metals too. A shift with the hole comes from the cost in total energy of taking an electron from one atom's O 1s, In 3d, Ga 2p or Zn 2p shell and out of the cell, while the valence electrons relax, without spin, and the atoms and the other core electrons are held. That cost less the 1s level's depth is set against its mean over eight O, or two atoms of that metal, drawn at random from the perfect cell, and the difference is added to the initial-state shift. A defect's cell is aligned with the perfect one on the levels of the half of the atoms that lie furthest from the defect. The atoms described are any hydroxyl's O, the nearest metal to any H on metal and, where electrons are trapped, the nearby metal or pair of metals whose spheres gain most s electrons in r²SCAN. Beside an H, those must also match the metals that hold the electrons in our DFT code. If that leaves no O or no metal, the most changed one is added, which is that within 4 Å whose 1s level the defect moves most, up or down. In, Ga and Zn count as bonded to O within 2.65, 2.35 and 2.5 Å, and to H within 2.45, 2.2 and 2.25, and H to O within 1.3.", "film's_making": "The film is modelled by 8 cubic, periodic and stoichiometric cells of 168 atoms, with no surface and no hydrogen of their own. A learned potential cooled each from a melt, at 10 K/ps from 1,900 to 700 K, at no pressure. r²SCAN relaxed the cells to zero pressure, though a cube keeps a shear stress of about 1 GPa, and aged them: it put a vacancy (neutral, and +2) or a proton at each O, or a hydride beside each metal atom, relaxed, undid that and relaxed again, and kept any form that was over 0.04 eV lower with no O–O or metal–metal bond. A wider search can still find lower ones. A sputtered or ALD film isn't made so, and its structure may differ.", "known_errors": "An initial-state shift can have the wrong sign beside a defect: in our first 450 or so defects, r²SCAN's hole added 0.4 to 1.0 eV at a hydroxyl, and took 0.3 to 1.0 eV from a metal with trapped electrons, 0.2 ± 0.1 from a hydride's metal and 0.1 ± 0.2 from an O beside a vacancy. Beside a charged defect that was alone, with no free carriers, the shifts would be roughly 0.2 eV higher for each positive charge and lower for each negative one, which can be 100% of them, and that isn't added. The few drawn atoms leave the zero of the shifts with a hole unsure by about 0.04 eV, or 8% of a shift of 0.5 eV. In five defects' cells, a cutoff of 600 eV or four k-points moved r²SCAN's shifts by at most 0.01 eV, or 2% of their mean size. Between gases, such shifts were within about 5% of those of PySCF with all electrons, though each metal had only two or three gases. No larger cell was tried, and no second code has repeated a film.", "lab_check": "Against hydroxyls' measured O 1s shifts in eight crystalline hydroxides and oxyhydroxides, r²SCAN's were 14% (0.16 eV) off on average, mostly too small, which passes our bar of 25%. LAK's and HSE06's were 12% off. In amorphous InGaZnO₄, ZnGa₂O₄ and ZnAl₂O₄, seven separations of O 1s from a metal's line, less the same in that metal's own oxide, were 92% (0.23 eV) off in r²SCAN, which misses that bar, though the sources themselves scatter by 0.1 to 0.3 eV. The shifts of metal–metal bonds in GaSe and InSe had the right sign and were 33% too small, but are too few for a test. No shift at a vacancy or a hydride was checked.", "series": "XPS shifts: added H atoms in amorphous In–Ga–Zn oxide (In:Ga:Zn = 3:1:1)", "cell": {"name": "cell 3, site 136", "atoms_with_no_defect": "In42 Ga14 Zn14 O98", "side_Å": 13.0, "film's_density_g/cm³": 6.27}, "charge": "−1", "hydrogen_is": "a hydroxyl", "atoms_within_4_Å_of_the_defect_or_described_below,_by_their_numbers_in_this_cell,_xyz_in_Å": "H 168: 0.00 0.00 0.00; O 96: -0.87 0.49 -0.06; O 78: 0.86 -1.22 -0.03; Zn 56: -2.00 -0.64 1.37; Ga 50: -0.36 -2.38 -0.75; Zn 61: 2.09 -0.41 -1.40; In 39: -1.48 0.53 -2.13; O 129: 0.69 0.49 -2.61; In 7: 1.51 -1.43 1.94; O 128: 1.91 0.64 2.11; O 123: -0.60 -1.49 2.49; In 11: -1.53 2.43 0.80; O 74: -2.05 -2.40 0.18; O 136: -0.97 -1.87 -2.41; O 162: 0.39 3.26 0.95; O 146: -3.02 1.01 1.24; O 109: 3.46 0.27 -0.33; In 1: 2.74 2.07 0.78; O 77: -2.12 2.52 -1.39; O 124: 2.09 -2.16 -2.27; O 86: -3.48 -0.40 -1.66; O 130: -1.21 1.81 3.23; In 41: 0.79 1.25 3.71; In 29: 3.34 3.15 -1.71", "about_this_form": ["A wider search in r²SCAN has since found a lower form at this site and charge.", "In r²SCAN this form's highest filled level lies over the conduction edge or within 0.3 eV of it, so in a larger cell the band may take its electrons.", "Its H is bonded as at charge +1, and metals nearby trap the two further electrons. Except in Ga-rich films with no In, such forms nearly always lie over their site's form at +1 in HSE06, even with the Fermi level at the conduction edge.", "The film doesn't go back once this defect is undone, so its changes include a lasting rearrangement."], "atoms": [{"line": "O 1s of atom 96", "is": "a hydroxyl's O", "neighbours_(and_how_many_O_each_metal_has)": "Zn at 2.14 Å (4 O), In at 2.16 Å (6 O), In at 2.22 Å (6 O); H at 1.005 Å", "from_the_defect_Å": 1.0, "in_the_perfect_film": "Ga at 1.89 Å (5 O), Zn at 2.11 Å (4 O), Zn at 2.12 Å (4 O), In at 2.23 Å (6 O)", "moved_from_there_Å": 1.52, "initial-state_shift_in_r²SCAN_eV": 0.19, "of_which_the_change_from_the_perfect_film_eV": 0.2, "shift_with_the_hole_eV": {"r²SCAN": 0.73, "LAK": 0.82, "HSE06": 0.71}}, {"line": "In 3d of atom 29", "is": "a metal with a share of the trapped electrons", "neighbours": "O at 2.10, 2.25, 2.28 and 2.29 Å; nearest metal In at 2.78 Å", "from_the_defect_Å": 4.9, "in_the_perfect_film": "O at 2.09, 2.14, 2.17, 2.18 and 2.18 Å; nearest metal Zn at 2.92 Å", "moved_from_there_Å": 0.44, "s_electrons_gained_in_r²SCAN": 0.14, "initial-state_shift_in_r²SCAN_eV": 0.36, "of_which_the_change_from_the_perfect_film_eV": 0.61, "shift_with_the_hole_eV": {"r²SCAN": -0.24, "LAK": -0.28, "HSE06": -0.29}}, {"line": "In 3d of atom 1", "is": "a metal with a share of the trapped electrons", "neighbours": "O at 2.12, 2.12, 2.23, 2.33 and 2.64 Å; nearest metal In at 2.78 Å", "from_the_defect_Å": 3.52, "in_the_perfect_film": "O at 2.11, 2.12, 2.13, 2.14 and 2.23 Å; nearest metal Zn at 2.96 Å", "moved_from_there_Å": 0.76, "s_electrons_gained_in_r²SCAN": 0.12, "initial-state_shift_in_r²SCAN_eV": 0.09, "of_which_the_change_from_the_perfect_film_eV": 0.42, "shift_with_the_hole_eV": {"r²SCAN": -0.46, "LAK": -0.52, "HSE06": -0.53}}], "other_atoms_within_4_Å": {"columns": "the atom (and its neighbours), its distance from the defect in Å, its initial-state shift in r²SCAN, and the change in that from the perfect film, in eV", "rows": ["O 78 (InGaZn) 1.50 -0.20 0.20", "Zn 56 (4 O) 2.50 0.43 0.30", "Ga 50 (4 O, was 5 O) 2.52 0.20 0.14", "Zn 61 (4 O) 2.54 -0.19 -0.07", "In 39 (6 O, was 5 O) 2.65 0.35 -0.16", "O 129 (In3Zn) 2.75 0.09 -0.12", "In 7 (5 O, was 6 O) 2.84 0.33 0.26", "O 128 (In4) 2.92 0.27 0.42", "O 123 (InGaZn) 2.96 0.24 0.14", "In 11 (6 O, was 5 O) 2.98 0.09 -0.03", "O 74 (In2GaZn) 3.16 0.59 0.41", "O 136 (In3Ga) 3.20 0.42 0.11", "O 162 (In2GaZn, was In2Zn) 3.42 0.30 0.91", "O 146 (In2Zn2, was In2Zn) 3.42 -0.60 -0.42", "O 109 (InGaZn, was In2Zn2) 3.49 -0.46 0.02", "O 77 (In3Zn) 3.58 0.03 -0.21", "O 124 (InGaZn, was InGa2) 3.77 -0.48 -0.69", "O 86 (In4) 3.88 0.29 -0.10", "O 130 (In2GaZn) 3.90 0.36 -0.15", "In 41 (5 O) 3.99 0.18 0.10"]}, "initial-state_shifts_in_r²SCAN_of_the_cell's_97_O_other_than_a_hydroxyl's": {"mean_change_from_the_perfect_film_of_the_13_within_4_Å_eV": 0.04, "greatest_eV": {"here": 0.72, "at_the_same_sites_in_the_perfect_film": 0.94}, "number_over_+0.8_eV": {"here": 0, "at_the_same_sites_in_the_perfect_film": 3}}, "rough_addition_to_the_shifts_beside_the_defect_if_it_were_alone,_with_no_background_or_free_carriers,_as_a_point_charge_in_the_film's_calculated_static_permittivity_eV": -0.19, "mean_seconds_for_one_hole_on_16_vCPUs,_with_the_last_two_starting_from_r²SCAN's_orbitals": {"the start in PBEsol": 241, "r²SCAN": 391, "LAK": 410, "HSE06": 2483}, "run_times": ["r²SCAN ground state, with core levels and field gradients, in VASP, 2 runs (168 to 169 atoms): 531 to 743 s each on 16 vCPUs (AMD EPYC, Intel Xeon).", "single points with a core hole in r²SCAN, then LAK, then HSE06, in VASP, 3 runs (169 atoms): 2,758 to 4,034 s each on 16 vCPUs (AMD EPYC, Intel Xeon).", "LAK ground state, with core levels and field gradients, in VASP (169 atoms): 780 s on 16 vCPUs (Intel Xeon).", "HSE06 ground state, with core levels and field gradients, in VASP (169 atoms): 2,837 s on 16 vCPUs (Intel Xeon)."]}